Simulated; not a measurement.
{"formula": "Mn3Ni", "space_group": "Pmmn", "property": "altermagnetism and spin splitting", "method": {"name": "r²SCAN", "program": "dft", "known_error": "Its classing of a given order agreed with a second analysis for all 137 antiferromagnets in our tests, so it is as sure as the calculated order and structure."}, "notes": ["The remaining notes are on the crystal's structure and ground state.", "r²SCAN can give a metal moments that are too large, or that the real one lacks, and can choose the wrong order.", "r²SCAN's large moments on Mn made several metals' volumes over 5% too large in our tests."], "caution": "The crystal's structure or ground state is in some doubt; see the notes after the results.", "values": {"is_altermagnet": false, "largest_spin_moment_within_a_sphere_μB": 3.64}, "structure": {"origin_choice": 2, "cell": {"a": 3.551, "b": 7.387, "c": 3.987}, "sites": [["Mn", "2a", 0.25, 0.25, 0.2248], ["Mn", "4e", 0.25, 0.4956, 0.7369], ["Ni", "2b", 0.25, 0.75, 0.2614]], "relaxed_in": "r²SCAN", "starting_structure": "a calculated one from the Alexandria database"}, "ground_state": {"method": "r²SCAN", "program": "dft", "energy_above_hull_meV_per_atom": 1, "magnetic_order": "antiferromagnetic"}, "notes_on_the_results": {"notes": ["In the calculated order, spins are opposed in all of the Mn1–Mn2 pairs at 2.59 Å and in all of the Mn2–Mn2 pairs at 2.59 Å. An element's sites are numbered as they come in the structure. The real crystal's pattern can be another.", "It isn't an altermagnet, since a translation takes one spin's atoms to the other's, which makes the two spins' bands the same at every k-point. None of the orders that were searched is one.", "The remaining notes are on the crystal's structure and ground state.", "The crystal's relaxation moved far from the starting structure."]}}